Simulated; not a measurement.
{"formula": "VO", "space_group": "Pmmn", "property": "surface energy and band edges", "of": {"face": "(0 1 0)", "termination": "VO, with VO at 2.15 Å beneath it as cut"}, "method": {"name": "r²SCAN+U (U = 1 eV on V) on a slab, with HSE06 for the band edges that are marked so", "program": "dft", "known_error": "Magnets with a gap are untested, and on ten faces of other crystals ionisation energies were on average 0.8 eV too low in r²SCAN and 0.4 eV off in HSE06, and up to 1.7 and 1.1 too low. No slab in those tests had a U."}, "notes": ["The slab was started in the crystal's magnetic order, and no other was tried at the face.", "The band edges are the crystal's own, and leave out the face's states in the gap.", "The moments are sizes, for each element's outermost atoms, however deep those lie. Each is within a sphere whose radius is about 0.4 of its atom's shortest bond, so a change in that bond at the face changes the value by that alone.", "The cut breaks 21.5 V–O (2.16 Å) bonds per nm², for the two new faces together.", "With a U, the d or f electrons at a face may have several states, and no other was sought.", "The slab is bare and stoichiometric. A learned potential (PET-OMat) chose its cut and starting positions, from which r²SCAN+U relaxed it, with its middle held. A reconstruction may have been missed.", "The remaining notes are on the crystal's structure and ground state.", "In our tests on oxides, the gap in r²SCAN with a U missed measured ones by 0.5 eV on average, and was about as often too wide as too narrow.", "r²SCAN+U can choose the wrong magnetic order, or give one to a crystal that really has none."], "caution": "Some of these results are doubtful; see the notes after them.", "values": {"surface_energy_J_per_m2": 1.36, "ionisation_energy_eV": 2.17, "electron_affinity_eV": -0.11, "ionisation_energy_hse06_eV": 2.55, "electron_affinity_hse06_eV": -0.61, "gap_at_face_eV": 0.8, "empty_surface_states_below_conduction_bottom_eV": 1.48, "tensile_surface_stress_averaged_over_directions_N_per_m": 2.4, "outer_atoms_move_out_from_slab_middle_A": {"V": -0.04, "O": -0.01}, "moment_within_spheres_of_topmost_atoms_μB": {"V": 2.17}, "their_moment_within_spheres_in_the_crystal_μB": {"V": 2.17}}, "structure": {"origin_choice": 2, "cell": {"a": 3.149, "b": 4.299, "c": 2.958}, "sites": [["V", "2a", 0.25, 0.25, 0.2146], ["O", "2b", 0.25, 0.75, 0.2818]], "relaxed_in": "r²SCAN+U (U = 1 eV on V)", "starting_structure": "a calculated one from the Materials Project", "slab": {"atoms": 80, "thickness_A": 21.5, "surface_cell": {"a": 5.92, "b": 6.3, "gamma": 90.0}}}, "ground_state": {"method": "r²SCAN+U", "program": "dft", "energy_above_hull_meV_per_atom": 0, "magnetic_order": "antiferromagnetic"}, "notes_on_the_results": {"notes": ["The lowest of the face's empty states lies only 1.37 eV under the vacuum level, and so may reach well outside the face.", "The remaining notes are on the crystal's structure and ground state.", "The crystal's relaxation began in space group P4/nmm with 4 atoms in the primitive cell, and didn't keep that symmetry.", "The lowest calculated mixture of competing phases rests on the fitted energy of V, with which that metal's compounds are usually off by 0.1 eV for each of its atoms, and seldom by over 0.3. Alloys and other metal-rich compounds of V are left out in r²SCAN+U, and one of them might lower the mixture."]}, "run_times": {"this_property": ["The learned potential PET-OMat, first guess at the structure, which DFT may not use (8 atoms): 8 s on 4 vCPUs (Intel Xeon).", "The learned potential PET-OMat, screening and relaxations of candidate slabs, 3 runs (at most 96 atoms): from 26 s (1 face) to 1.8 min (12 faces) on 16 vCPUs (AMD EPYC), summing to 2.7 min.", "r²SCAN+U relaxation in a fixed cell, 6 runs (spin-polarised, cell with vacuum): from 40 s (40 atoms, 8 k-points, 6 steps) to 2.5 min (80 atoms, 16 k-points, 2 steps) on 16 vCPUs (AMD EPYC), summing to 7.0 min.", "r²SCAN+U single point, 10 runs (spin-polarised): from 8 s (16 atoms, 200 k-points) to 3.3 min (88 atoms, 16 k-points, cell with vacuum) on 16 vCPUs (AMD EPYC), summing to 9.9 min.", "r²SCAN+U single point, 2 runs (8 atoms, spin-polarised): 11 s (448 k-points) and 14 s (368 k-points) on 4 vCPUs (AMD EPYC).", "r²SCAN+U single point with band energies, 3 runs (spin-polarised, cell with vacuum): from 1.9 min (64 atoms, 28 k-points, bands at 26 k-points) to 7.0 min (88 atoms, 16 k-points, bands at 20 k-points) on 16 vCPUs (AMD EPYC), summing to 12 min.", "r²SCAN+U single point with band energies (8 atoms, 108 k-points, bands at 1 k-point, spin-polarised): 6 s on 4 vCPUs (AMD EPYC).", "HSE06 single point with band energies (8 atoms, 108 k-points, bands at 7 k-points, spin-polarised): 25 s on 16 vCPUs (AMD EPYC).", "HSE06 single point, 3 runs (spin-polarised, cell with vacuum): from 3.9 min (40 atoms, 8 k-points) to 10 min (56 atoms, 9 k-points) on 16 vCPUs (AMD EPYC), summing to 19 min.", "Together these used 14 vCPU-hours.", "These runs were for 3 cuts of its faces together."]}}